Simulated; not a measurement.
{"formula": "Y2NiSi2", "space_group": "C2/m", "property": "relaxed structure and formation energy", "method": {"name": "r²SCAN", "program": "dft", "known_error": "On alloys and other crystals with few anions or none in our tests, it missed measured formation enthalpies by 0.05 eV per atom and volumes by 1.5% on average. Its competing phases and elements may have used any of our builds. Put on one zero, their energies agreed within 0.13 meV per atom in nine of ten, but about one magnetic run in fifty ended in another state."}, "notes": ["A learned potential took the relaxation's first steps, and DFT finished it. No distortion of lower symmetry was looked for, except any that an order of spins or orbitals brings, so the crystal may be unstable against one.", "The hull is built from a list of measured and predicted phases of these elements, in the same method. Most of those were relaxed by a learned potential and then loosely by DFT, which in a few left the potential's cell as it was.", "In our tests the cohesive energies of 22 transition metals missed by 0.4 eV per atom on average, and a compound carries its elements' errors in proportion.", "The states at the Fermi level are averaged over about 0.1 eV.", "A label such as Y1 counts that element's sites, in the structure's order.", "The formation energy is relative to hcp Y (ferromagnetic in r²SCAN, unlike the real metal; the moments lower that metal by about 40 meV per Y atom), ferromagnetic fcc Ni and diamond Si.", "Our list of phases has no other structure of this formula, so none was compared.", "r²SCAN can give a metal moments that are too large, or that the real one lacks, and can choose the wrong order."], "caution": "Some of these results are doubtful; see the notes after them.", "structure": {"cell": {"a": 10.292, "b": 4.164, "c": 10.05, "beta": 118.63}, "sites": [["Y", "4i", 0.0057, 0, 0.3286], ["Y", "4i", 0.1896, 0, 0.1043], ["Ni", "4i", 0.273, 0, 0.6424], ["Si", "4i", 0.3488, 0, 0.4383], ["Si", "4i", 0.4952, 0, 0.1219]], "relaxed_in": "r²SCAN", "before_relaxation": {"source": "a calculated one from the Alexandria database", "space_group": "C2/m", "cell": {"a": 10.288, "b": 4.184, "c": 10.07, "beta": 118.47}, "sites": [["Y", "4i", 0.0057, 0, 0.3286], ["Y", "4i", 0.1893, 0, 0.106], ["Ni", "4i", 0.274, 0, 0.6442], ["Si", "4i", 0.3503, 0, 0.4383], ["Si", "4i", 0.4923, 0, 0.1203]]}}, "values": {"formation_energy_eV_per_atom": -0.859, "energy_above_hull_meV_per_atom": 21, "cohesive_energy_eV_per_atom": 5.3, "band_gap_eV": 0.0, "states_at_fermi_level_per_eV_per_atom": 0.46, "unenhanced_sommerfeld_coefficient_mJ_per_K2_per_mol_of_atoms": 1.08, "density_g_per_cm3": 5.14, "volume_Å3_per_atom": 18.9, "magnetic_order": "ferromagnetic", "kind_of_order_is_decided_in_this_method": false, "net_moment_μB_per_formula_unit": 0.65, "dimensions_of_bonding": 3, "is_polar": false, "nearest_neighbours_Å": {"Ni–Si": 2.36, "Y–Si": 2.91}, "neighbours": {"Y1": "7 Si at 2.91 to 3.15 Å, 4 Ni (2 at 3.00, 1 at 3.02 and 1 at 3.03 Å) and 4 Y (1 at 3.50, 1 at 3.57 and 2 at 3.60 Å)", "Y2": "6 Si (3 at 2.95, 2 at 3.00 and 1 at 3.06 Å), 2 Ni at 3.17 Å and 6 Y (1 at 3.43, 3 at 3.57 and 2 at 3.60 Å)", "Ni": "4 Si (2 at 2.36, 1 at 2.43 and 1 at 2.52 Å) and 6 Y at 3.00 to 3.17 Å", "Si1": "3 Ni (2 at 2.36 and 1 at 2.52 Å), 1 Si at 2.74 Å and 6 Y (3 at 2.95, 2 at 3.14 and 1 at 3.15 Å)", "Si2": "1 Ni at 2.43 Å, 1 Si at 2.50 Å (Ni–Si–Si 118°) and 7 Y at 2.91 to 3.06 Å"}, "shortest_distances_of_other_pairs_Å": {"Ni–Ni": 3.38}, "lowest_mixture_of_other_formulas": [{"formula": "Y3NiSi3", "space_group": "C2/m", "share_of_atoms": 0.7, "formation_energy_eV_per_atom": -0.897, "structure_is_from": "our own calculations"}, {"formula": "YNiSi", "space_group": "I4_1md", "share_of_atoms": 0.3, "formation_energy_eV_per_atom": -0.839, "structure_is_by_analogy": true}], "energy_above_that_mixture_meV_per_atom": 21}, "notes_on_the_results": {"notes": ["The relaxed crystal is itself among the listed phases, one from Alexandria.", "The magnetic order is undecided, since the lowest states are too close to rank with confidence."]}, "run_times": {"relaxation_and_ground_state": ["The learned potential PET-OMat, first guess at the structure, which DFT may not use (10 atoms): 10 s on 4 vCPUs (AMD EPYC).", "r²SCAN single point, 2 runs (10 atoms): 10 s (64 k-points, spin-polarised) and 15 s (200 k-points, light settings) on 4 vCPUs (AMD EPYC).", "r²SCAN single point, 19 runs (spin-polarised): from 8 s (10 atoms, 240 k-points, light settings) to 47 s (40 atoms, 60 k-points, light settings) on 16 vCPUs (AMD EPYC), summing to 6.3 min.", "r²SCAN relaxation (10 atoms, 240 k-points, spin-polarised, 6 steps): 21 s on 16 vCPUs (AMD EPYC).", "r²SCAN single point with band energies (10 atoms, 512 k-points, bands at 315 k-points, spin-polarised): 45 s on 16 vCPUs (AMD EPYC).", "Together these used 2.0 vCPU-hours."]}}